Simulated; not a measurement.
{"material": "amorphous SiO₂/largely crystalline HfO₂ with an oxide layer of 75% Lu and 25% Rb", "family": "dipole layers between amorphous silica and largely crystalline hafnia", "design": {"dopant": "Rb", "codopant": "Lu", "share": 75}, "added_cations_1e14_per_cm2": {"Lu": 5.44, "Rb": 1.81}, "method": "Learned potentials made this structure. NEP89 quenched the two films, and PET-MAD relaxed them, and then, with every mass set to 25 u, melted the middle of the stack at 5000 K, held it at 3200 K for 4.5 ps, cooled it to 1400 K in 9 ps and then to 100 K, and relaxed it. r²SCAN at 500 eV (PAW, Γ point, dipole correction) then relaxed it for up to 12 steps, towards 0.12 eV/Å. Atoms tagged 0 stayed where the potentials put them, and those tagged 2 moved as one body. The undoped stacks' and crystalline oxides' values were calculated beforehand in the DFT code, with the same PAW files. A threshold shift is the vacuum step of a blank, which is the same stack with a layer of HfO₂, less this stack's.", "check_against_measurements": "This method missed its check: for six elements, differences between mean shifts were 0.32 V off, where 0.25 was allowed and predicting no change gives 0.44. That supports a large change's direction, and not its size. The other quantities are unchecked. No measured shift was compared for Lu. No measured shift was compared for Rb.", "limits": "There is no silicon channel, gate metal or fixed charge, and the layer was put at the interface by hand. The potentials have no explicit long-range electrostatics. PET-MAD's energies favour large dipoles more than r²SCAN's do, so it probably exaggerates differences between layers. The slab's free faces can set its gap. The melt's height is fixed by an assumed volume for each oxide, which the added thickness mostly repeats.", "note": "This is one small glass. Its step scatters from glass to glass by 0.6 to 1.2 V, depending on the layer, so only the mean of many is a prediction. A state's shares are as the DFT code divides it among the atoms, and another division would give other shares.", "zero_of_the_shifts": "The blank only adds HfO₂ to HfO₂, which should shift nothing, yet its vacuum step lies 0.26 ± 0.05 V from that of the stack with no layer, for an unknown cause. So the zero of these shifts is unsure by about that much, and those from the blank were mostly more negative than the measured ones.", "threshold_shift_of_all_cells_V": {"mean": -0.663, "standard_error": 0.092, "cells": 127, "mean_from_the_stack_with_no_layer": -0.401}, "r2SCAN": {"vacuum_step_hafnia_less_silica_eV": -0.149, "slab_gap_eV": 4.09, "highest_filled_state_shares": {"Si": 0.0, "O": 0.93, "Hf": 0.03, "Rb": 0.0, "Lu": 0.04}, "lowest_empty_state_shares": {"Si": 0.31, "O": 0.66, "Hf": 0.0, "Rb": 0.02, "Lu": 0.01}, "threshold_shift_V": -1.478, "largest_force_left_eV_per_angstrom": 0.528, "dopants": {"Lu": {"effective_coordination_number": 5.1, "oxygen_bond_angstrom": 2.189, "share_of_its_oxygens_on_Si": 0.42, "share_of_its_oxygens_on_Hf": 0.67}, "Rb": {"effective_coordination_number": 6.24, "oxygen_bond_angstrom": 3.09, "share_of_its_oxygens_on_Si": 0.82, "share_of_its_oxygens_on_Hf": 0.29}}, "Si_O_Si_bridges": 42, "oxygens_on_one_Si": 12, "O_O_bonds": 0}, "structure_from_the_learned_potentials": {"cell_angstrom": [10.5, 10.5, 29.0], "elements": "Si Si O O Si O O Si O Si Si Si O O O O Si Si O O O O Si O O O O O Si O Si O O O O O Si O Si O Si O O O O O O O O O Si O Si Si Si Si O Si O O O O O Si Si O O O O O O Si O O O O O O Hf O O O O O Hf O O Hf O Hf O O Hf O O O Hf Hf O Hf Hf O O Hf O O O O Hf Hf O Hf Hf Hf O O O O Hf O O O O O O O Hf O Hf Hf O O Hf O O O O Hf Hf Hf O Hf O O O Rb Lu O Lu Lu O O O O O Lu O Lu O Lu Rb O", "tags": "100111101110010111010010101001011010100111000111111010001110000100111010112212212112222221111121121222211212222121211112221111112122212121211122111111111111111111", "positions_angstrom": [[7.382, 1.467, 12.51], [10.06, 7.42, 6.218], [2.42, 7.739, 7.356], [3.671, 7.822, 9.557], [9.932, 10.387, 13.223], [0.956, 3.349, 9.532], [7.293, 4.319, 10.701], [6.4, 3.985, 6.764], [6.852, 0.994, 11.001], [1.889, 1.46, 12.087], [2.783, 2.723, 16.498], [7.18, 6.887, 5.911], [9.618, 8.591, 7.269], [6.152, 1.484, 13.564], [2.889, 2.609, 8.28], [0.522, 9.459, 9.626], [2.049, 3.994, 10.587], [8.148, 3.872, 9.364], [6.654, 5.325, 5.821], [1.313, 5.414, 10.867], [2.307, 5.9, 5.56], [6.117, 7.909, 5.181], [7.969, 4.44, 12.22], [0.992, 3.598, 6.754], [3.615, 4.182, 10.049], [8.722, 7.001, 5.352], [10.049, 7.224, 10.514], [6.251, 1.048, 8.328], [8.091, 9.01, 7.634], [7.242, 5.285, 13.325], [3.432, 8.661, 8.206], [2.013, 0.822, 10.569], [3.049, 1.004, 13.052], [0.709, 1.144, 8.201], [8.174, 2.873, 12.638], [4.889, 4.062, 7.333], [10.217, 5.616, 10.685], [2.571, 5.163, 8.034], [4.986, 8.916, 5.806], [1.931, 8.289, 11.457], [1.54, 0.142, 9.176], [10.147, 9.119, 12.228], [0.806, 8.001, 5.313], [0.138, 6.085, 6.978], [6.625, 2.439, 6.183], [6.104, 8.01, 13.59], [8.375, 2.225, 9.346], [9.461, 5.096, 12.022], [8.404, 0.309, 12.898], [9.438, 4.866, 9.455], [3.51, 8.195, 11.122], [2.778, 10.134, 8.199], [0.429, 8.527, 10.951], [1.266, 2.675, 8.089], [3.678, 4.028, 8.4], [6.469, 0.862, 6.703], [4.082, 7.047, 12.112], [4.578, 7.472, 13.622], [4.106, 3.154, 15.701], [7.447, 4.266, 7.963], [7.717, 10.283, 6.647], [4.834, 8.659, 7.412], [3.55, 8.438, 5.119], [7.405, 0.876, 9.464], [1.484, 5.181, 6.809], [7.299, 7.582, 7.397], [1.982, 3.08, 11.907], [7.963, 9.812, 9.124], [10.341, 4.352, 20.067], [5.354, 0.035, 5.778], [4.416, 9.499, 11.304], [2.321, 7.546, 5.741], [2.292, 1.189, 16.297], [7.909, 2.576, 18.302], [3.7, 4.325, 23.83], [6.145, 7.819, 23.878], [5.455, 2.493, 17.966], [6.465, 6.067, 22.066], [7.582, 0.82, 22.345], [2.494, 9.491, 18.269], [3.744, 6.064, 21.869], [7.819, 0.795, 20.193], [7.826, 7.96, 16.151], [8.999, 9.567, 21.869], [7.582, 4.318, 22.352], [8.953, 7.82, 23.826], [3.699, 0.82, 23.821], [2.333, 7.816, 22.347], [6.14, 0.815, 23.87], [1.251, 4.332, 18.617], [2.643, 0.842, 20.155], [10.305, 0.752, 19.919], [9.167, 9.538, 19.76], [2.278, 7.596, 16.508], [8.946, 0.822, 23.822], [7.673, 9.491, 18.3], [1.409, 7.663, 18.424], [10.247, 6.067, 23.454], [5.152, 7.688, 16.51], [2.333, 4.319, 22.352], [4.998, 9.565, 23.449], [6.464, 2.57, 22.063], [1.219, 9.568, 22.067], [6.655, 4.298, 18.419], [7.679, 6.144, 18.269], [6.144, 4.314, 23.881], [2.614, 4.258, 20.238], [8.992, 2.573, 21.869], [4.996, 6.066, 23.457], [2.33, 0.819, 22.35], [3.743, 2.575, 21.871], [9.15, 6.138, 19.728], [7.585, 7.817, 22.351], [4.072, 2.539, 19.792], [1.214, 6.067, 22.06], [10.389, 7.908, 19.808], [7.854, 4.373, 20.164], [2.617, 5.96, 18.405], [9.287, 2.562, 19.761], [8.951, 4.325, 23.827], [3.746, 9.565, 21.865], [1.213, 2.568, 22.06], [0.097, 6.013, 18.15], [5.108, 7.803, 19.642], [0.144, 2.675, 18.157], [5.126, 5.682, 17.988], [8.687, 9.702, 16.365], [10.208, 9.659, 17.747], [10.246, 9.567, 23.456], [4.07, 5.984, 19.798], [0.895, 7.815, 23.877], [0.889, 0.819, 23.879], [4.995, 2.568, 23.456], [5.204, 4.229, 19.991], [0.894, 4.315, 23.877], [7.884, 7.816, 20.248], [3.702, 7.818, 23.82], [3.941, 9.623, 19.733], [10.244, 2.568, 23.454], [6.413, 7.788, 18.07], [6.881, 4.366, 16.22], [6.61, 0.847, 18.506], [6.469, 9.566, 22.058], [8.992, 6.07, 21.869], [4.537, 6.12, 14.509], [9.805, 3.413, 15.47], [3.596, 9.234, 16.365], [1.878, 4.123, 16.431], [6.716, 6.4, 15.07], [3.561, 5.848, 16.396], [2.617, 7.786, 20.177], [7.296, 0.734, 16.382], [2.814, 2.724, 18.199], [0.44, 1.077, 12.757], [3.76, 8.797, 14.203], [4.704, 10.392, 13.097], [5.173, 0.834, 20.014], [1.274, 0.818, 18.35], [5.097, 9.878, 17.958], [6.083, 2.523, 15.705], [6.979, 7.628, 10.976], [9.918, 10.058, 14.791]]}, "structure_after_r2SCAN": {"cell_angstrom": [10.5, 10.5, 29.0], "elements": "Si Si O O Si O O Si O Si Si Si O O O O Si Si O O O O Si O O O O O Si O Si O O O O O Si O Si O Si O O O O O O O O O Si O Si Si Si Si O Si O O O O O Si Si O O O O O O Si O O O O O O Hf O O O O O Hf O O Hf O Hf O O Hf O O O Hf Hf O Hf Hf O O Hf O O O O Hf Hf O Hf Hf Hf O O O O Hf O O O O O O O Hf O Hf Hf O O Hf O O O O Hf Hf Hf O Hf O O O Rb Lu O Lu Lu O O O O O Lu O Lu O Lu Rb O", "tags": "100111101110010111010010101001011010100111000111111010001110000100111010112212212112222221111121121222211212222121211112221111112122212121211122111111111111111111", "positions_angstrom": [[7.279, 1.123, 12.455], [10.06, 7.42, 6.218], [2.42, 7.739, 7.356], [3.766, 8.023, 9.636], [9.861, 10.3, 13.073], [0.963, 3.338, 9.529], [7.318, 4.102, 10.676], [6.4, 3.985, 6.764], [6.834, 0.826, 10.911], [1.603, 1.435, 12.015], [3.408, 2.008, 16.352], [7.18, 6.887, 5.911], [9.618, 8.591, 7.269], [6.069, 1.158, 13.522], [2.889, 2.609, 8.28], [0.642, 9.296, 9.584], [2.067, 3.961, 10.592], [8.176, 3.794, 9.326], [6.654, 5.325, 5.821], [1.324, 5.363, 10.88], [2.307, 5.9, 5.56], [6.117, 7.909, 5.181], [8.025, 4.059, 12.179], [0.992, 3.598, 6.754], [3.622, 4.169, 10.044], [8.722, 7.001, 5.352], [10.066, 7.095, 10.553], [6.251, 1.048, 8.328], [8.091, 9.01, 7.634], [7.329, 4.742, 13.38], [3.432, 8.661, 8.206], [1.947, 0.793, 10.548], [2.436, 0.905, 13.237], [0.709, 1.144, 8.201], [8.165, 2.47, 12.521], [4.889, 4.062, 7.333], [10.218, 5.48, 10.691], [2.571, 5.163, 8.034], [4.986, 8.916, 5.806], [1.991, 8.085, 11.506], [1.522, 0.096, 9.154], [10.208, 9.053, 12.118], [0.806, 8.001, 5.313], [0.138, 6.085, 6.978], [6.625, 2.439, 6.183], [6.54, 7.444, 13.616], [8.426, 2.15, 9.252], [9.504, 4.772, 11.968], [8.252, -0.078, 12.88], [9.442, 4.814, 9.408], [3.594, 8.235, 11.248], [2.778, 10.134, 8.199], [0.525, 8.371, 10.926], [1.266, 2.675, 8.089], [3.678, 4.028, 8.4], [6.469, 0.862, 6.703], [4.363, 7.042, 12.038], [4.969, 7.151, 13.571], [4.663, 2.733, 15.627], [7.447, 4.266, 7.963], [7.717, 10.283, 6.647], [4.834, 8.659, 7.412], [3.55, 8.438, 5.119], [7.432, 0.84, 9.421], [1.484, 5.181, 6.809], [7.299, 7.582, 7.397], [1.948, 3.026, 11.888], [8.004, 9.793, 9.095], [10.876, 3.615, 19.942], [5.354, 0.035, 5.778], [4.251, 9.625, 11.693], [2.321, 7.546, 5.741], [3.37, 0.394, 15.98], [8.389, 1.844, 18.224], [4.241, 3.581, 23.709], [6.686, 7.075, 23.757], [5.93, 1.763, 17.857], [7.006, 5.323, 21.945], [8.123, 0.075, 22.225], [3.034, 8.76, 18.184], [4.285, 5.32, 21.749], [8.378, 0.064, 20.086], [8.58, 7.39, 15.871], [9.54, 8.823, 21.748], [8.123, 3.574, 22.231], [9.494, 7.075, 23.706], [4.24, 0.076, 23.7], [2.874, 7.072, 22.227], [6.681, 0.07, 23.75], [1.737, 3.564, 18.473], [3.171, 0.102, 20.037], [10.889, 0.034, 19.823], [9.756, 8.855, 19.639], [2.821, 6.869, 16.422], [9.487, 0.077, 23.701], [8.28, 8.846, 18.17], [1.937, 6.905, 18.287], [10.788, 5.323, 23.334], [5.822, 6.905, 16.575], [2.874, 3.574, 22.231], [5.539, 8.821, 23.328], [7.005, 1.825, 21.943], [1.76, 8.824, 21.947], [7.154, 3.601, 18.308], [8.149, 5.458, 18.158], [6.685, 3.57, 23.76], [3.13, 3.475, 20.084], [9.533, 1.828, 21.749], [5.537, 5.322, 23.336], [2.871, 0.075, 22.229], [4.284, 1.831, 21.75], [9.668, 5.391, 19.59], [8.126, 7.073, 22.23], [4.594, 1.812, 19.669], [1.755, 5.322, 21.94], [10.888, 7.184, 19.634], [8.4, 3.664, 20.032], [3.069, 5.194, 18.264], [9.802, 1.837, 19.642], [9.492, 3.581, 23.706], [4.287, 8.821, 21.744], [1.754, 1.824, 21.939], [0.572, 5.244, 18.001], [5.609, 6.982, 19.593], [0.624, 1.912, 18.017], [5.477, 4.722, 17.854], [9.205, 9.161, 16.223], [10.771, 9.054, 17.569], [10.786, 8.822, 23.336], [4.551, 5.174, 19.657], [1.436, 7.071, 23.756], [1.43, 0.075, 23.758], [5.536, 1.823, 23.335], [5.744, 3.47, 19.95], [1.434, 3.571, 23.757], [8.37, 7.12, 20.083], [4.243, 7.074, 23.699], [4.445, 8.882, 19.675], [10.785, 1.824, 23.333], [7.031, 7.191, 18.219], [7.468, 3.682, 16.202], [7.127, 0.147, 18.432], [7.01, 8.822, 21.937], [9.533, 5.325, 21.748], [4.738, 5.778, 14.386], [10.275, 3.277, 15.224], [4.253, 8.427, 16.401], [2.337, 3.287, 16.273], [7.161, 5.975, 15.083], [4.031, 5.003, 16.221], [3.123, 7.04, 20.049], [7.651, 0.034, 16.299], [3.292, 1.911, 18.033], [0.043, 1.134, 12.409], [4.234, 8.476, 14.272], [4.201, 10.505, 13.572], [5.698, 0.125, 19.933], [1.802, 0.077, 18.228], [5.71, 9.053, 18.009], [6.612, 1.896, 15.678], [7.198, 7.914, 11.108], [10.146, 10.022, 14.623]]}, "run_times": ["melt and quench of 2 cells with the learned potential PET-MAD, 64 runs (162 atoms): 2,003 to 5,338 s each on 4 vCPUs (AMD EPYC, Intel Xeon).", "r²SCAN relaxation, 128 runs (162 atoms): 145 to 901 s each on 16 vCPUs (AMD EPYC, Intel Xeon).", "HSE06 single point, 4 runs (162 atoms): 586 to 920 s each on 16 vCPUs (AMD EPYC, Intel Xeon)."]}